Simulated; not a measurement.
{"formula": "C10H9Mo2N3O8", "space_group": "P-1", "property": "refractive index and optical absorption", "method": {"name": "r²SCAN+rVV10 by independent particles, moved to HSE06's gap, without excitons, local fields, phonons or spin–orbit coupling", "program": "dft", "known_error": "In our tests on 54 crystals with direct gaps over 1.2 eV, it missed the refractive index measured below the gap by 3% on average, while Abbe numbers were about a quarter too high, and absorption near the edge was often only half the measured."}, "notes": ["Local fields would lower the index and the absorption most for light polarised perpendicular to its chains.", "The onsets share the error of HSE06's gap. In our tests on 25 oxides of early transition metals to which it gave 2 to 4 eV, HSE06 missed the measured gap, mostly an edge of absorption, by 0.4 eV on average, and was usually too wide.", "Coordinates of k are in the reciprocal axes of the conventional cell.", "The remaining notes are on the crystal's structure and ground state.", "The gap in r²SCAN+rVV10 is typically 20 to 30% too narrow, by our tests."], "caution": "The crystal's structure or ground state is in some doubt; see the notes after the results.", "values": {"refractive_index_at_long_wavelengths": 1.94, "electronic_permittivity": 3.76, "refractive_index_at_589_nm": 2.01, "refractive_index_at_589_nm_by_polarisation": {"at 20° from a": 1.81, "at 48° from b": 2.01, "at 40° from c": 2.2}, "birefringence_at_long_wavelengths": 0.332, "birefringence_at_589_nm": 0.391, "abbe_number": 17, "onset_of_direct_absorption_at_1_per_μm_eV": 3.66, "onset_above_band_gap_eV": 0.15, "onset_of_direct_absorption_at_10_per_μm_eV": 3.92, "direct_absorption_at_589_nm_per_μm": 0, "efficiency_of_an_ideal_solar_cell_0.5_μm_thick_by_direct_absorption_percent": 0.6}, "structure": {"cell": {"a": 7.308, "b": 8.404, "c": 11.225, "alpha": 99.03, "beta": 93.69, "gamma": 98.53}, "sites": [["Mo", "2i", 0.0909, 0.3803, 0.3876], ["Mo", "2i", 0.4002, 0.5665, 0.6283], ["C", "2i", 0.124, 0.2748, 0.8324], ["C", "2i", 0.1396, 0.3065, 0.9567], ["C", "2i", 0.1595, 0.1239, 0.7751], ["C", "2i", 0.2114, 1.0108, 0.8427], ["C", "2i", 0.2247, 0.0475, 0.9687], ["C", "2i", 0.2714, 0.9408, 0.051], ["C", "2i", 0.3004, 0.7524, 0.412], ["C", "2i", 0.3195, 0.783, 0.0279], ["C", "2i", 0.3516, 0.7442, 0.1412], ["C", "2i", 0.3571, 0.9013, 0.3538], ["O", "2i", 0.0305, 0.199, 0.4352], ["O", "2i", 0.0717, 0.3313, 0.2331], ["O", "2i", 0.1321, 0.5246, 0.5824], ["O", "2i", 0.1817, 0.6388, 0.3551], ["O", "2i", 0.3561, 0.4121, 0.4326], ["O", "2i", 0.3785, 0.7586, 0.5165], ["O", "2i", 0.4091, 0.3873, 0.68], ["O", "2i", 0.424, 0.7079, 0.7564], ["N", "2i", 0.1883, 0.1944, 0.0202], ["N", "2i", 0.2724, 0.9935, 0.1701], ["N", "2i", 0.3212, 0.873, 0.2229], ["H", "2i", 0.081, 0.3631, 0.7808], ["H", "2i", 0.114, 0.4181, 1.0108], ["H", "2i", 0.1451, 0.095, 0.677], ["H", "2i", 0.1875, 0.2188, 0.1128], ["H", "2i", 0.2415, 0.8942, 0.7999], ["H", "2i", 0.2799, 0.9976, 0.3895], ["H", "2i", 0.333, 0.7115, 0.9412], ["H", "2i", 0.396, 0.6392, 0.171], ["H", "2i", 0.5044, 0.9468, 0.3792]], "relaxed_in": "r²SCAN+rVV10", "starting_structure": "a measured one from the Crystallography Open Database"}, "ground_state": {"method": "r²SCAN+rVV10", "program": "dft", "energy_above_hull_meV_per_atom": 199, "magnetic_order": "none"}, "notes_on_the_results": {"notes": ["Every transition is moved up by 0.76 eV, which makes the least direct gap 3.62 eV, as in HSE06. The band gap in HSE06 is 3.51 eV, and without phonons nothing is absorbed between the two.", "The transition across r²SCAN+rVV10's least direct gap, at a point near k = (0.43, 0.39, 0), is weak: its Kane energy 2|p|²/m is 0.03 eV, as a mean over polarisations. The first transition at that point whose mean Kane energy is 1 eV or more lies 0.52 eV higher.", "Some polarisation reaches 1 per μm at 3.62 eV, and at 4.00 eV all of them do, a spread of 0.38 eV. The first polarisation lies at 39° from c and the last at 50° from c, 72° apart.", "Up to 11 eV, the mean ε₂, smoothed by 0.1 eV, has peaks of 3.3 at 4.1 eV, 3.9 at 5.1 eV, 4.4 at 5.8 eV and 3.0 at 9.0 eV.", "The remaining notes are on the crystal's structure and ground state.", "The crystal's relaxation moved far from the starting structure."]}, "run_times": {"this_property": ["HSE06 single point with band energies (64 atoms, 18 k-points, bands at 7 k-points): 50 s on 32 vCPUs (AMD EPYC).", "r²SCAN+rVV10 single point with independent-particle optics (64 atoms, 30 k-points, 319 bands, k·p interpolation between the k-points): 91 s on 16 vCPUs (AMD EPYC).", "r²SCAN+rVV10 single point with independent-particle optics (64 atoms, 30 k-points, 1 k-point for the optics, 111 empty bands): 55 s on 16 vCPUs (AMD EPYC).", "Together these used 66 vCPU-minutes."]}}